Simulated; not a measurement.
{"formula": "BrCl", "space_group": "Cmcm", "property": "band gap", "method": {"name": "HSE06, without phonons or spin–orbit coupling, but for the values that name the coupling", "program": "dft", "known_error": "In our tests on 150 semiconductors to which it gave 1 to 4 eV, HSE06 missed the measured gap by 0.3 eV on average, and was up to about 1 eV too narrow in ionic ones."}, "notes": ["HSE06's band edges were sought on its k-mesh, at points where the ground state's bands lie at or near their edges, and where its own levels pointed to a narrower gap. So a place that symmetry doesn't fix is usually taken from those bands, and is only rough.", "Coordinates of k are in the reciprocal axes of the conventional cell."], "values": {"band_gap_eV": 2.95, "gap_type": "indirect", "valence_top_at": "zone-boundary point k = (1, 0, 0)", "conduction_bottom_at": "near k = (1, 0, 0.33)", "least_direct_gap_eV": 3.07, "least_direct_gap_at": "near k = (1, 0.11, 0)", "band_gap_with_spin_orbit_eV": 2.95}, "structure": {"cell": {"a": 6.391, "b": 4.568, "c": 7.703}, "sites": [["Br", "4a", 0, 0, 0], ["Cl", "4c", 0, 0.3131, 0.25]], "relaxed_in": "r²SCAN+rVV10", "starting_structure": "a calculated one from the Materials Project"}, "ground_state": {"method": "r²SCAN+rVV10", "program": "dft", "energy_above_hull_meV_per_atom": 0, "band_gap_eV": 1.95, "magnetic_order": "none"}, "notes_on_the_results": {"notes": ["At their nearest, the two edges' k-points lie 0.27 Å⁻¹ apart.", "Spin–orbit coupling doesn't change the gap in r²SCAN on this structure, and so is taken not to change HSE06's.", "The remaining notes are on the crystal's structure and ground state.", "The crystal's relaxation began in space group Cmc2_1 with 4 atoms in the primitive cell, and ended within 0.03 Å of the higher symmetry of space group Cmcm."]}, "run_times": {"this_property": ["HSE06 single point with band energies (4 atoms, 108 k-points, bands at 7 k-points): 13 s on 16 vCPUs (AMD EPYC).", "r²SCAN single point, 2 runs (4 atoms): 7 s (96 k-points) and 10 s (336 k-points) on 4 vCPUs (AMD EPYC).", "r²SCAN single point with band energies, 3 runs (4 atoms, 96 k-points): from 7 s (bands at 23 k-points) to 11 s (bands at 123 k-points) on 4 vCPUs (AMD EPYC), summing to 25 s.", "r²SCAN+SOC single point with band energies (4 atoms, 96 k-points, with a search for the band edges over many further k-points): 7 s on 16 vCPUs (AMD EPYC).", "Together these used 8.1 vCPU-minutes.", "Of these, the runs added for a study of the band edges with spin–orbit coupling (methods run: r²SCAN, r²SCAN+SOC) used 4.7 vCPU-minutes.", "A calculation may also rest on runs that weren't added for it."]}}